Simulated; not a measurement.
{"formula": "Mg3NiO4", "space_group": "Pm-3m", "property": "surface energy and band edges", "of": {"face": "(1 0 0)", "terminations": ["MgNiO2, with Mg2O2 at 2.10 Å beneath it as cut", "Mg2O2, with MgNiO2 at 2.10 Å beneath it as cut"]}, "method": {"name": "r²SCAN+U (U = 2.4 eV on Ni) on a slab, with HSE06 for the band edges that are marked so", "program": "dft", "known_error": "Magnets with a gap are untested, and on ten faces of other crystals ionisation energies were on average 0.8 eV too low in r²SCAN and 0.4 eV off in HSE06, and up to 1.7 and 1.1 too low. No slab in those tests had a U."}, "notes": ["The slab was started in the crystal's magnetic order, and no other was tried at the face.", "The band edges are the crystal's own, and leave out the face's states in the gap, which either side may hold.", "The moments are sizes, for each element's outermost atoms, however deep those lie. Each is within a sphere whose radius is about 0.4 of its atom's shortest bond, so a change in that bond at the face changes the value by that alone.", "The cut breaks 17.0 Mg–O (2.10 Å) and 5.7 Ni–O (2.10 Å) bonds per nm², for the two new faces together.", "The slab's two sides differ, so its energy and stress are their means, and any pair of numbers is in the order of the terminations.", "With a U, the d or f electrons at a face may have several states, and no other was sought.", "The slab is bare and stoichiometric. A learned potential (PET-OMat) chose its cut and starting positions, from which r²SCAN+U relaxed it, with its middle held. A reconstruction may have been missed.", "The remaining notes are on the crystal's structure and ground state.", "In our tests on oxides of divalent Mn or Ni, the gap in r²SCAN with a U was mostly too narrow, by up to 1.8 eV.", "r²SCAN+U can choose the wrong magnetic order, or give one to a crystal that really has none."], "caution": "Some of these results are doubtful; see the notes after them.", "structure": {"cell": {"a": 4.201}, "sites": [["Mg", "3c", 0, 0.5, 0.5], ["Ni", "1a", 0, 0, 0], ["O", "1b", 0.5, 0.5, 0.5], ["O", "3d", 0.5, 0, 0]], "relaxed_in": "r²SCAN+U (U = 2.4 eV on Ni)", "starting_structure": "a calculated one from the Materials Project", "slab": {"atoms": 80, "thickness_A": 21.0, "surface_cell": {"a": 5.94, "b": 5.94, "gamma": 90.0}}}, "values": {"mean_surface_energy_J_per_m2": 1.12, "ionisation_energy_eV": [5.44, 5.08], "electron_affinity_eV": [1.54, 1.17], "ionisation_energy_hse06_eV": [5.97, 5.65], "electron_affinity_hse06_eV": [0.89, 0.58], "filled_surface_states_above_valence_top_eV": 0.26, "empty_surface_states_below_conduction_bottom_eV": 0.42, "mean_tensile_surface_stress_averaged_over_directions_N_per_m": 3.3, "outer_atoms_move_out_from_slab_middle_A": [{"O": -0.01, "Mg": -0.02, "Ni": -0.05}, {"O": 0.01, "Mg": -0.05}], "moment_within_spheres_of_topmost_atoms_μB": [{"Ni": 1.64}, {"Ni": 1.65}], "their_moment_within_spheres_in_the_crystal_μB": [{"Ni": 1.65}, {"Ni": 1.65}]}, "ground_state": {"method": "r²SCAN+U", "program": "dft", "energy_above_hull_meV_per_atom": 0, "magnetic_order": "antiferromagnetic"}, "notes_on_the_results": {"notes": ["The crystal itself has a stress across the face that comes to 0.8 N/m, so the surface stress may be off by about as much."]}, "run_times": {"this_property": ["The learned potential PET-OMat, first guess at the structure, which DFT may not use (16 atoms): 7 s on 4 vCPUs (Intel Xeon).", "The learned potential PET-OMat, screening and relaxations of candidate slabs, 4 runs: from 9 s (at most 96 atoms) to 57 s (at most 200 atoms, 2 faces) on 16 vCPUs, summing to 2.5 min.", "r²SCAN+U single point, 11 runs (spin-polarised): from 21 s (16 atoms, 114 k-points) to 5.3 min (192 atoms, 6 k-points, cell with vacuum) on 16 vCPUs (AMD EPYC), summing to 27 min.", "r²SCAN+U single point, 3 runs (spin-polarised): from 14 s (16 atoms, 96 k-points) to 65 s (48 atoms, 16 k-points, cell with vacuum) on 4 vCPUs (Intel Xeon), summing to 2.0 min.", "r²SCAN+U relaxation in a fixed cell, 6 runs (spin-polarised, cell with vacuum): from 11 s (48 atoms, 9 k-points, 4 steps) to 4.9 min (192 atoms, 4 k-points, 4 steps) on 16 vCPUs (AMD EPYC), summing to 13 min.", "r²SCAN+U single point with band energies, 3 runs (spin-polarised, cell with vacuum): from 54 s (80 atoms, 16 k-points, bands at 17 k-points) to 13 min (192 atoms, 6 k-points, bands at 14 k-points) on 16 vCPUs (AMD EPYC), summing to 27 min.", "r²SCAN+U single point with band energies (16 atoms, 4×4×4 k-mesh, bands at 1 k-point, spin-polarised): 8 s on 4 vCPUs (Intel Xeon).", "HSE06 single point with band energies (16 atoms, 4×4×4 k-mesh, bands at 1 k-point, spin-polarised): 23 s on 16 vCPUs (AMD EPYC).", "HSE06 single point (48 atoms, 9 k-points, spin-polarised, cell with vacuum): 24 min on 16 vCPUs (AMD EPYC).", "HSE06 single point, 2 runs (128 atoms, 2 k-points, spin-polarised, cell with vacuum): 2.8 to 3.6 h each on 32 vCPUs (Intel Xeon).", "Together these used 229 vCPU-hours.", "These runs were for 3 cuts of its faces together."]}}